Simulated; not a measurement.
{"formula": "Rb8Au2O3", "space_group": "C2/m", "property": "orbital make-up of the electronic states", "method": {"name": "r²SCAN+rVV10, with Löwdin's projections of the states", "program": "our DFT code", "known_error": "In our tests on 61 crystals, our DFT code and VASP agreed within 0.05 eV on a centre and 1 point on a share nine times in ten, but another choice of orbitals often changes a share by 10 to 60% of itself, and typically moves a centre by 0.1 eV, or by 0.3 for an early metal's d and 0.7 for a metal's p."}, "notes": ["Our DFT code projects the states on free atoms' orbitals, made orthogonal by Löwdin's method, and our own script averages over energy, so counts and shares are approximate.", "A shell's centre is the mean energy of the middle 80% of its filled states, over all its element's atoms, and its marks are the means around their 10% and 90% points. Its count includes its share of the bonds, so a formally empty shell has one too.", "What a shell has below the lowest energy that is counted, as in the 2s bands of N, O and F, is left out, so its count can be short.", "Energies are from the valence-band top, and states are counted down to −12 eV, or −17 for Rb 4p. A shell may have gaps between its marks, so its centre is a mean and needn't be a level. Weight in a distant band can pull a mark far out, and the centre too.", "The shares of the highest filled and the lowest empty state are means over any states that are degenerate with them. Those within 0.3 eV can differ, since a flatter band nearby can outweigh that state.", "These states are calculated without spin–orbit coupling, which would split Au 5d and Rb 4p."], "caution": "Some of these results are doubtful; see the notes after them.", "values": {"filled_shells": {"Rb 4p": {"electrons_per_atom": 6.0, "centre_eV": -11.03, "lower_mark_eV": -11.5, "upper_mark_eV": -10.6}, "Au 5d": {"electrons_per_atom": 10.0, "centre_eV": -3.16, "lower_mark_eV": -3.2, "upper_mark_eV": -3.1}, "O 2p": {"electrons_per_atom": 5.4, "centre_eV": -0.27, "lower_mark_eV": -0.5, "upper_mark_eV": -0.1}}, "shares_within_0.3_eV_of_the_valence_band_top_percent": {"O 2p": 90, "the rest": 9}, "shares_within_0.3_eV_of_the_conduction_band_bottom_percent": {"O 2p": 5, "the rest": 95}, "shares_of_the_highest_filled_state_percent": {"O 2p": 93, "the rest": 7}, "shares_of_the_lowest_empty_state_percent": {"the rest": 100}}, "structure": {"cell": {"a": 16.044, "b": 8.379, "c": 7.141, "beta": 108.56}, "sites": [["Rb", "4i", 0.0922, 0, 0.3997], ["Rb", "4i", 0.3878, 0, 0.4978], ["Rb", "8j", 0.0948, 0.2184, 0.8847], ["Au", "4i", 0.2718, 0, 0.8329], ["O", "2a", 0, 0, 0], ["O", "4h", 0, 0.259, 0.5]], "relaxed_in": "r²SCAN+rVV10", "starting_structure": "a calculated one from the Alexandria database"}, "ground_state": {"method": "r²SCAN+rVV10", "program": "our DFT code", "energy_above_hull_meV_per_atom": 51, "magnetic_order": "none"}, "notes_on_the_results": {"notes": ["The highest energy at which Rb 4p holds most of the states is −10.55 eV, and the next band begins 7.30 eV above that.", "The rest of the states lies in shells that aren't named, such as most elements' outer s, or in no orbital, as between the atoms. At the conduction-band bottom it is so large that the named shells are a poor description. Most metals' empty p shells aren't projected on, so their neighbours' counts and shares take in part of that weight.", "The remaining notes are on the crystal's structure and ground state.", "In our tests on compounds of Rh, Ir, Pd, Pt or Au with oxygen or a halogen, so narrow a gap in r²SCAN+rVV10 was typically 45 to 65% narrower than HSE06's, which may itself be too wide."]}, "run_times": {"this_property": ["Our DFT code, r²SCAN+rVV10 single point with density of states (13 atoms, 4×4×4 k-mesh, 8×8×8 k-mesh for the density of states): 54 s on 16 vCPUs (Intel Xeon)."]}}